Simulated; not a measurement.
{"formula": "Tl2HgSnBr4", "space_group": "C2/m", "property": "refractive index and optical absorption", "method": {"name": "r²SCAN+rVV10 by independent particles, moved to HSE06's gap, without excitons, local fields, phonons or spin–orbit coupling", "program": "dft", "known_error": "In our tests on 54 crystals with direct gaps over 1.2 eV, it missed the refractive index measured below the gap by 3% on average, while Abbe numbers were about a quarter too high, and absorption near the edge was often only half the measured."}, "notes": ["If p, d or f levels of Tl and Hg form a band edge, spin–orbit coupling mixes them, which can shrink the spread between polarisations.", "The onsets share the error of HSE06's gap. In our tests on ten halides of Tl or Pb, HSE06 without spin–orbit coupling missed the measured gap by 0.3 eV on average, either way.", "If this is a halide perovskite, its gap with the coupling is far too narrow: in our tests by 0.5 eV with germanium, and in static cubic cells by 1.1 to 2.1 with tin and 1.5 with lead.", "Coordinates of k are in the reciprocal axes of the conventional cell.", "The remaining notes are on the crystal's structure and ground state.", "Without spin–orbit coupling, the gap in r²SCAN+rVV10 of a halide of Tl or Pb is typically about 10% too narrow.", "With spin–orbit coupling a gap in r²SCAN+rVV10 is usually too narrow, so it needn't be nearer the real one than the gap without."], "caution": "Some of these results are doubtful; see the notes after them.", "values": {"refractive_index_at_long_wavelengths": 2.49, "electronic_permittivity": 6.19, "refractive_index_at_589_nm": 2.75, "refractive_index_at_589_nm_by_polarisation": {"at 29° from a": 2.63, "at 50° from c": 2.76, "along b": 2.86}, "birefringence_at_long_wavelengths": 0.142, "birefringence_at_589_nm": 0.228, "abbe_number": null, "onset_of_direct_absorption_at_1_per_μm_eV": 2.26, "onset_above_band_gap_eV": 0.2, "onset_of_direct_absorption_at_10_per_μm_eV": 3.29, "direct_absorption_at_589_nm_per_μm": 0, "efficiency_of_an_ideal_solar_cell_0.5_μm_thick_by_direct_absorption_percent": 15.1}, "structure": {"cell": {"a": 13.155, "b": 4.492, "c": 9.346, "beta": 111.35}, "sites": [["Tl", "4i", 0.3128, 0, 0.8002], ["Hg", "2a", 0, 0, 0], ["Sn", "2d", 0, 0.5, 0.5], ["Br", "4i", 0.1266, 0, 0.4334], ["Br", "4i", 0.3525, 0, 0.176]], "relaxed_in": "r²SCAN+rVV10", "starting_structure": "a calculated one from the Alexandria database"}, "ground_state": {"method": "r²SCAN+rVV10", "program": "dft", "energy_above_hull_meV_per_atom": 43, "magnetic_order": "none"}, "notes_on_the_results": {"notes": ["Every transition is moved up by 0.35 eV, which makes the least direct gap 2.18 eV, as in HSE06. The band gap in HSE06 is 2.06 eV, and without phonons nothing is absorbed between the two.", "The transition across r²SCAN+rVV10's least direct gap, at the zone-boundary point k = (0.5, 0.5, −0.5), is allowed: its Kane energy 2|p|²/m is 1.17 eV, as a mean over polarisations.", "Some polarisation reaches 1 per μm at 2.21 eV, and at 2.51 eV all of them do, a spread of 0.31 eV. The first polarisation lies along b and the last perpendicular to the bc plane, 90° apart.", "Up to 9 eV, the mean ε₂, smoothed by 0.1 eV, has a peak of 11 at 4.7 eV.", "The mean index rises by 0.2272 from 656 to 486 nm, for an Abbe number of 7.7, which doesn't count, since the crystal absorbs at or near those wavelengths.", "Sunlight (AM1.5G) offers 13.3 mA/cm² above the band gap of 2.06 eV, of which a film 500 nm thick on a mirror, with no reflection at its front, absorbs 9.4 by direct transitions. With only the radiative loss of a perfect absorber with that gap, a film's efficiency would be 15.1%.", "Spin–orbit coupling, which is left out, narrows the least direct gap by 0.16 eV, and may move the onsets by as much. The absorption at 589 nm could then be much stronger."]}, "run_times": {"this_property": ["HSE06 single point with band energies (8 atoms, 36 k-points, bands at 5 k-points): 7 s on 16 vCPUs (AMD EPYC).", "r²SCAN+rVV10 single point with independent-particle optics (8 atoms, 81 k-points, 89 bands, k·p interpolation between the k-points): 65 s on 4 vCPUs (AMD EPYC).", "r²SCAN+rVV10 single point with independent-particle optics (8 atoms, 81 k-points, 1 k-point for the optics, 17 empty bands): 31 s on 4 vCPUs (AMD EPYC).", "Together these used 8.3 vCPU-minutes."]}}